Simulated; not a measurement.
{"material": "amorphous SiO₂/largely crystalline HfO₂ with an oxide layer of 50% Ca and 50% La", "family": "dipole layers between amorphous silica and largely crystalline hafnia", "design": {"dopant": "Ca", "codopant": "La", "share": 50}, "added_cations_1e14_per_cm2": {"Ca": 3.63, "La": 3.63}, "method": "Learned potentials made this structure. NEP89 quenched the two films, and PET-MAD relaxed them, and then, with every mass set to 25 u, melted the middle of the stack at 5000 K, held it at 3200 K for 4.5 ps, cooled it to 1400 K in 9 ps and then to 100 K, and relaxed it. r²SCAN at 500 eV (PAW, Γ point, dipole correction) then relaxed it for up to 12 steps, towards 0.12 eV/Å. Atoms tagged 0 stayed where the potentials put them, and those tagged 2 moved as one body. The undoped stacks' and crystalline oxides' values were calculated beforehand in the DFT code, with the same PAW files. A threshold shift is the vacuum step of a blank, which is the same stack with a layer of HfO₂, less this stack's.", "check_against_measurements": "This method missed its check: for six elements, differences between mean shifts were 0.32 V off, where 0.25 was allowed and predicting no change gives 0.44. That supports a large change's direction, and not its size. The other quantities are unchecked. No measured shift was compared for Ca.", "limits": "There is no silicon channel, gate metal or fixed charge, and the layer was put at the interface by hand. The potentials have no explicit long-range electrostatics. PET-MAD's energies favour large dipoles more than r²SCAN's do, so it probably exaggerates differences between layers. The slab's free faces can set its gap. The melt's height is fixed by an assumed volume for each oxide, which the added thickness mostly repeats.", "note": "This is one small glass. Its step scatters from glass to glass by 0.6 to 1.2 V, depending on the layer, so only the mean of many is a prediction. A state's shares are as the DFT code divides it among the atoms, and another division would give other shares.", "zero_of_the_shifts": "The blank only adds HfO₂ to HfO₂, which should shift nothing, yet its vacuum step lies 0.26 ± 0.05 V from that of the stack with no layer, for an unknown cause. So the zero of these shifts is unsure by about that much, and those from the blank were mostly more negative than the measured ones.", "threshold_shift_of_all_cells_V": {"mean": -0.722, "standard_error": 0.076, "cells": 127, "mean_from_the_stack_with_no_layer": -0.454}, "r2SCAN": {"vacuum_step_hafnia_less_silica_eV": -1.36, "slab_gap_eV": 4.005, "highest_filled_state_shares": {"O": 0.92, "Si": 0.01, "Hf": 0.03, "La": 0.04, "Ca": 0.0}, "lowest_empty_state_shares": {"O": 0.44, "Si": 0.0, "Hf": 0.54, "La": 0.01, "Ca": 0.0}, "threshold_shift_V": 0.131, "largest_force_left_eV_per_angstrom": 0.093, "dopants": {"Ca": {"effective_coordination_number": 4.3, "oxygen_bond_angstrom": 2.314, "share_of_its_oxygens_on_Si": 0.47, "share_of_its_oxygens_on_Hf": 0.47}, "La": {"effective_coordination_number": 4.98, "oxygen_bond_angstrom": 2.405, "share_of_its_oxygens_on_Si": 0.61, "share_of_its_oxygens_on_Hf": 0.39}}, "Si_O_Si_bridges": 41, "oxygens_on_one_Si": 14, "O_O_bonds": 0}, "structure_from_the_learned_potentials": {"cell_angstrom": [10.5, 10.5, 29.0], "elements": "O Si O O Si Si O O O O O Si O Si O Si O O Si O O O O Si Si O Si O Si O Si O O O Si Si O O Si O O O Si O Si O Si Si Si O O O Si Si O O O Si O O O O O O O Si O O O O O O O O O Hf Hf O O O O O O O O Hf O O O O O O O Hf O O O O O O Hf Hf O O O O Hf O Hf Hf O O O Hf Hf O O O O Hf O O O Hf O Hf O O O Hf Hf Hf O Hf O Hf O Hf Hf Hf Hf O O Hf O La Ca O La O O La O O O O La O Ca Ca O Ca", "tags": "100000110010011000101101101111001010101110010001001100001110001000001010212211122222122112221212211112211111122111121221112122222222221111221111111111111111111111", "positions_angstrom": [[8.441, 9.374, 9.595], [5.124, 1.172, 6.174], [5.323, 3.706, 8.512], [8.865, 1.651, 5.877], [7.66, 2.62, 6.396], [10.136, 1.412, 6.847], [6.123, 0.953, 13.804], [4.048, 0.537, 10.259], [8.237, 4.099, 6.144], [4.528, 6.225, 8.518], [10.124, 9.614, 11.577], [8.641, 9.618, 8.004], [7.549, 8.554, 5.152], [1.614, 2.416, 13.243], [2.438, 3.234, 12.047], [0.167, 6.698, 8.538], [8.772, 8.165, 7.302], [3.753, 8.69, 8.979], [3.103, 10.137, 9.359], [9.89, 0.076, 7.726], [0.7, 3.844, 10.182], [8.024, 6.61, 17.378], [0.75, 8.021, 7.742], [7.441, 7.874, 13.474], [0.79, 0.15, 11.104], [2.434, 0.303, 8.038], [8.547, 9.435, 11.214], [8.185, 7.947, 11.913], [2.079, 4.38, 10.894], [3.294, 4.216, 9.843], [5.025, 7.752, 8.563], [9.002, 6.321, 5.334], [6.309, 2.161, 10.3], [10.246, 2.674, 7.876], [7.506, 3.176, 10.96], [6.013, 2.256, 8.709], [0.423, 1.218, 9.972], [3.163, 4.462, 7.115], [10.313, 2.66, 9.542], [9.733, 5.345, 15.84], [7.712, 0.176, 11.78], [3.552, 1.296, 5.794], [1.809, 5.321, 6.812], [1.2, 0.959, 12.442], [9.44, 5.14, 6.362], [1.423, 5.681, 8.366], [2.34, 0.419, 6.428], [8.971, 6.749, 15.941], [8.935, 7.883, 5.694], [7.305, 10.165, 7.28], [1.925, 9.673, 10.457], [7.212, 4.704, 10.813], [4.047, 4.688, 8.507], [1.264, 8.144, 6.193], [5.156, 1.198, 7.812], [0.493, 4.634, 6.092], [6.056, 7.839, 9.761], [7.576, 1.143, 13.134], [8.881, 2.73, 10.23], [9.471, 5.82, 7.84], [0.996, 1.225, 6.022], [10.416, 8.448, 5.289], [8.116, 6.76, 14.452], [2.024, 6.709, 5.946], [6.22, 2.295, 5.684], [6.49, 9.203, 6.231], [7.465, 2.416, 8.0], [5.609, 8.139, 7.087], [10.118, 6.99, 9.991], [2.268, 9.375, 5.906], [7.501, 2.661, 12.498], [5.518, 10.246, 5.497], [4.494, 5.001, 23.798], [3.15, 8.693, 19.53], [6.979, 10.249, 22.03], [8.454, 3.25, 23.417], [9.579, 6.846, 19.686], [5.637, 8.434, 20.158], [7.878, 9.327, 14.032], [1.729, 3.246, 22.031], [4.497, 8.498, 23.794], [6.976, 3.251, 22.034], [9.701, 3.258, 21.83], [4.497, 1.5, 23.795], [0.132, 0.684, 15.872], [5.864, 5.001, 22.324], [4.454, 10.252, 21.837], [0.238, 3.412, 18.026], [8.331, 5.205, 19.813], [1.729, 6.746, 22.033], [2.054, 1.494, 23.845], [9.749, 1.502, 23.783], [8.399, 1.338, 19.584], [0.616, 4.997, 22.316], [2.864, 3.474, 18.05], [7.308, 8.501, 23.846], [2.054, 4.994, 23.846], [0.325, 1.573, 20.162], [2.872, 6.584, 18.124], [5.657, 1.569, 20.191], [8.85, 10.129, 15.679], [0.619, 8.496, 22.314], [4.45, 6.752, 21.839], [5.615, 5.029, 20.132], [8.45, 8.607, 19.314], [2.632, 9.208, 16.612], [6.88, 1.655, 18.332], [3.224, 1.305, 19.431], [6.777, 8.393, 18.209], [0.619, 1.496, 22.313], [7.31, 1.499, 23.844], [0.495, 10.039, 18.264], [7.93, 1.079, 16.756], [9.782, 10.284, 19.761], [4.141, 3.19, 19.615], [2.054, 8.498, 23.845], [5.614, 3.308, 18.169], [6.978, 6.749, 22.035], [1.732, 10.247, 22.028], [9.534, 3.254, 19.621], [7.142, 9.05, 16.439], [5.612, 6.712, 18.173], [9.747, 5.002, 23.79], [1.681, 4.981, 18.58], [9.749, 8.498, 23.786], [8.455, 6.748, 23.418], [4.449, 3.255, 21.84], [9.702, 6.751, 21.829], [7.307, 4.999, 23.848], [3.2, 3.246, 23.424], [8.455, 10.248, 23.415], [5.866, 1.499, 22.323], [9.705, 10.25, 21.829], [3.201, 10.246, 23.421], [0.356, 8.442, 20.251], [6.848, 5.014, 18.491], [2.773, 1.796, 14.173], [4.212, 6.744, 19.688], [3.201, 6.746, 23.424], [5.867, 8.5, 22.323], [4.437, 10.288, 19.775], [0.372, 6.729, 18.204], [0.339, 4.961, 20.172], [1.714, 8.382, 18.127], [8.774, 1.157, 14.188], [3.721, 7.997, 11.996], [5.539, 9.57, 14.86], [5.793, 10.304, 18.262], [9.568, 3.027, 15.736], [5.846, 7.781, 13.339], [2.047, 5.844, 11.512], [4.411, 1.444, 12.323], [3.077, 4.983, 20.078], [9.755, 8.209, 15.927], [0.426, 3.223, 13.871], [3.896, 9.872, 13.25], [1.811, 9.916, 14.597], [8.099, 3.414, 18.057], [0.248, 6.995, 12.158], [1.582, 1.52, 17.877], [1.836, 8.131, 13.141], [7.815, 6.52, 9.858]]}, "structure_after_r2SCAN": {"cell_angstrom": [10.5, 10.5, 29.0], "elements": "O Si O O Si Si O O O O O Si O Si O Si O O Si O O O O Si Si O Si O Si O Si O O O Si Si O O Si O O O Si O Si O Si Si Si O O O Si Si O O O Si O O O O O O O Si O O O O O O O O O Hf Hf O O O O O O O O Hf O O O O O O O Hf O O O O O O Hf Hf O O O O Hf O Hf Hf O O O Hf Hf O O O O Hf O O O Hf O Hf O O O Hf Hf Hf O Hf O Hf O Hf Hf Hf Hf O O Hf O La Ca O La O O La O O O O La O Ca Ca O Ca", "tags": "100000110010011000101101101111001010101110010001001100001110001000001010212211122222122112221212211112211111122111121221112122222222221111221111111111111111111111", "positions_angstrom": [[8.465, 9.35, 9.579], [5.124, 1.172, 6.174], [5.323, 3.706, 8.512], [8.865, 1.651, 5.877], [7.66, 2.62, 6.396], [10.136, 1.412, 6.847], [6.326, 0.876, 13.863], [4.046, 0.514, 10.245], [8.237, 4.099, 6.144], [4.528, 6.225, 8.518], [10.12, 9.597, 11.62], [8.641, 9.618, 8.004], [7.549, 8.554, 5.152], [1.818, 2.302, 13.139], [2.666, 3.061, 11.937], [0.167, 6.698, 8.538], [8.772, 8.165, 7.302], [3.753, 8.69, 8.979], [3.085, 10.121, 9.356], [9.89, 0.076, 7.726], [0.777, 3.76, 10.2], [8.763, 6.752, 17.157], [0.75, 8.021, 7.742], [7.626, 7.866, 13.396], [0.772, 0.113, 11.086], [2.434, 0.303, 8.038], [8.554, 9.427, 11.199], [8.159, 7.91, 11.779], [2.154, 4.27, 10.915], [3.317, 4.21, 9.822], [5.025, 7.752, 8.563], [9.002, 6.321, 5.334], [6.312, 2.184, 10.291], [10.246, 2.674, 7.876], [7.447, 3.27, 10.945], [6.013, 2.256, 8.709], [0.234, 1.202, 10.047], [3.163, 4.462, 7.115], [10.281, 2.677, 9.551], [10.318, 5.481, 15.46], [7.693, 0.214, 11.65], [3.552, 1.296, 5.794], [1.809, 5.321, 6.812], [1.367, 0.848, 12.404], [9.44, 5.14, 6.362], [1.423, 5.681, 8.366], [2.34, 0.419, 6.428], [9.535, 6.859, 15.625], [8.935, 7.883, 5.694], [7.305, 10.165, 7.28], [1.856, 9.667, 10.357], [7.065, 4.785, 10.85], [4.047, 4.688, 8.507], [1.264, 8.144, 6.193], [5.156, 1.198, 7.812], [0.493, 4.634, 6.092], [6.025, 7.84, 9.792], [7.677, 1.153, 13.032], [8.85, 2.962, 10.198], [9.471, 5.82, 7.84], [0.996, 1.225, 6.022], [10.416, 8.448, 5.289], [8.482, 6.8, 14.285], [2.024, 6.709, 5.946], [6.22, 2.295, 5.684], [6.49, 9.203, 6.231], [7.465, 2.416, 8.0], [5.609, 8.139, 7.087], [10.146, 6.962, 10.005], [2.268, 9.375, 5.906], [7.426, 2.684, 12.46], [5.518, 10.246, 5.497], [5.254, 5.144, 23.471], [3.925, 8.798, 19.258], [7.739, 10.393, 21.703], [9.214, 3.394, 23.09], [10.351, 6.977, 19.335], [6.397, 8.569, 19.86], [8.147, 9.344, 13.768], [2.489, 3.39, 21.704], [5.256, 8.642, 23.468], [7.736, 3.394, 21.708], [10.461, 3.402, 21.503], [5.257, 1.643, 23.468], [0.451, 0.752, 15.575], [6.624, 5.144, 21.998], [5.214, 10.395, 21.511], [0.972, 3.54, 17.679], [9.088, 5.357, 19.517], [2.489, 6.89, 21.707], [2.814, 1.638, 23.518], [10.509, 1.645, 23.456], [9.195, 1.398, 19.174], [1.375, 5.141, 21.99], [3.624, 3.626, 17.693], [8.068, 8.644, 23.519], [2.813, 5.138, 23.52], [1.094, 1.723, 19.846], [3.642, 6.71, 17.811], [6.38, 1.718, 19.89], [9.176, 10.233, 15.308], [1.378, 8.639, 21.987], [5.21, 6.896, 21.512], [6.359, 5.16, 19.838], [9.257, 8.77, 18.975], [3.45, 9.264, 16.292], [7.569, 1.786, 18.068], [3.968, 1.447, 19.042], [7.51, 8.512, 17.998], [1.379, 1.64, 21.986], [8.069, 1.642, 23.518], [1.381, 10.209, 17.935], [8.355, 1.258, 16.372], [10.616, 10.42, 19.413], [4.874, 3.332, 19.286], [2.814, 8.641, 23.518], [6.344, 3.465, 17.867], [7.738, 6.893, 21.708], [2.491, 10.391, 21.701], [10.316, 3.367, 19.296], [7.642, 9.119, 16.189], [6.351, 6.832, 17.9], [10.507, 5.146, 23.464], [2.432, 5.114, 18.225], [10.509, 8.642, 23.459], [9.215, 6.892, 23.091], [5.209, 3.399, 21.513], [10.462, 6.894, 21.502], [8.067, 5.143, 23.521], [3.959, 3.389, 23.097], [9.215, 10.392, 23.088], [6.626, 1.643, 21.996], [10.465, 10.394, 21.502], [3.961, 10.389, 23.094], [1.158, 8.561, 19.898], [7.599, 5.151, 18.219], [2.934, 1.734, 14.154], [4.958, 6.855, 19.388], [3.961, 6.889, 23.097], [6.627, 8.644, 21.996], [5.148, 10.437, 19.472], [1.133, 6.883, 17.834], [1.101, 5.105, 19.822], [2.51, 8.498, 17.863], [9.048, 1.216, 13.843], [3.976, 7.829, 11.975], [5.628, 9.508, 14.943], [6.514, 10.428, 18.016], [9.977, 3.086, 15.498], [6.038, 7.698, 13.459], [2.114, 5.697, 11.598], [4.623, 1.352, 12.274], [3.809, 5.104, 19.747], [10.26, 8.342, 15.486], [0.659, 3.248, 13.604], [4.137, 9.771, 13.145], [2.057, 9.794, 14.455], [8.824, 3.523, 17.816], [0.372, 6.917, 12.181], [2.385, 1.705, 17.38], [2.04, 8.067, 12.996], [7.827, 6.536, 9.842]]}, "run_times": ["melt and quench of 2 cells with the learned potential PET-MAD, 64 runs (162 atoms): 2,109 to 5,651 s each on 4 vCPUs (AMD EPYC, Intel Xeon).", "r²SCAN relaxation, 128 runs (162 atoms): 99 to 1,797 s each on 16 vCPUs (AMD EPYC, Intel Xeon).", "HSE06 single point, 4 runs (162 atoms): 420 to 709 s each on 16 vCPUs (AMD EPYC)."]}